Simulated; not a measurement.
{"formula": "TbCu4Al8", "space_group": "I4/mmm", "property": "surface energy and work function", "of": {"face": "(1 0 1)", "terminations": ["Al, with Cu2Al2 at 0.67 Å beneath it as cut", "Al, with TbCu2Al2 at 1.24 Å beneath it as cut"]}, "method": {"name": "r²SCAN on a slab", "program": "our DFT code", "known_error": "In our r²SCAN tests, work functions were 0.2 eV too low on average and up to 0.7 (37 faces of 16 crystals), and five elements' mean surface energies within 21% of measurement; compounds' are untested."}, "notes": ["The surface stress is rough: in our test on one face of a metal, it went from 0.8 to 1.9 N/m with the mesh and the thickness.", "The cut breaks 22.6 Al–Al (2.71 to 3.16 Å), 18.1 Cu–Al (2.54 to 2.67 Å), 11.3 Tb–Al (3.04 to 3.19 Å), 4.5 Cu–Cu (2.55 Å) and 4.5 Tb–Cu (3.34 Å) bonds per nm², for the two new faces together.", "The slab's two sides differ, so its energy and stress are their means, and any pair of numbers is in the order of the terminations.", "The slab is bare and stoichiometric. A learned potential (PET-OMat) chose its cut and starting positions, from which r²SCAN relaxed it, with its middle held. A reconstruction may have been missed, and no other thickness was tried.", "The remaining notes are on the crystal's structure and ground state.", "Tb is calculated as trivalent, with its 4f electrons held in the core, so their moment and levels are left out. Its PAW file is pslibrary's, regenerated with an added f projector that was set by agreement with VASP."], "structure": {"cell": {"a": 8.741, "c": 5.095}, "sites": [["Tb", "2a", 0, 0, 0], ["Cu", "8f", 0.25, 0.25, 0.25], ["Al", "8i", 0.3483, 0, 0], ["Al", "8j", 0.2806, 0.5, 0]], "relaxed_in": "r²SCAN", "starting_structure": "a calculated one from the Materials Project", "slab": {"atoms": 39, "thickness_A": 13.2, "surface_cell": {"a": 6.69, "b": 6.69, "gamma": 81.7}}}, "values": {"mean_surface_energy_J_per_m2": 1.25, "work_function_eV": [4.32, 4.09], "mean_tensile_surface_stress_averaged_over_directions_N_per_m": 1.8, "outer_atoms_move_out_from_slab_middle_A": [{"Al": -0.22}, {"Al": -0.09}]}, "ground_state": {"method": "r²SCAN", "program": "our DFT code", "energy_above_hull_meV_per_atom": 0, "magnetic_order_without_4f_moments": "none"}, "notes_on_the_results": {"notes": ["Another cut of this face gives 1.29 J/m², as the mean of its two sides."]}, "run_times": {"this_property": ["The learned potential PET-OMat, first guess at the structure, which DFT may not use (13 atoms): 11 s on 4 vCPUs (Intel Xeon).", "The learned potential PET-OMat, screening and relaxations of candidate slabs, 3 runs (at most 112 atoms): from 47 s (1 face) to 5.8 min (12 faces) on 16 vCPUs, summing to 7.7 min.", "Our DFT code, r²SCAN relaxation in a fixed cell (39 atoms, 40 k-points, cell with vacuum, 4 steps): 3.9 min on 4 vCPUs (Intel Xeon Platinum 8259CL).", "Our DFT code, r²SCAN relaxation in a fixed cell, 2 runs (cell with vacuum): 74 s (39 atoms, 36 k-points, 4 steps) and 2.4 min (78 atoms, 20 k-points, 6 steps) on 16 vCPUs (AMD EPYC).", "Our DFT code, r²SCAN single point, 4 runs: from 42 s (13 atoms, 1,215 k-points) to 6.9 min (39 atoms, 81 k-points, cell with vacuum) on 4 vCPUs, summing to 13 min.", "Our DFT code, r²SCAN single point, 2 runs: 72 s (26 atoms, 630 k-points) and 2.0 min (78 atoms, 42 k-points, cell with vacuum) on 16 vCPUs (AMD EPYC).", "Our DFT code, r²SCAN relaxation in a fixed cell, 4 runs (cell with vacuum): from 19 s (26 atoms, 64 k-points, 4 steps) to 3.5 min (78 atoms, 18 k-points, 5 steps) on 16 vCPUs, summing to 6.4 min.", "Our DFT code, r²SCAN single point, 8 runs: from 14 s (13 atoms, 11×11×11 k-mesh) to 8.5 min (78 atoms, 45 k-points, cell with vacuum) on 16 vCPUs, summing to 19 min.", "Together these used 12 vCPU-hours.", "These runs were for 7 cuts of its faces together."]}}